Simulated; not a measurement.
{"formula": "La2CuAl7", "space_group": "P-4m2", "property": "optical response and colour of a metal", "method": {"name": "r²SCAN", "program": "dft", "known_error": "In our tests on 21 metals, its reflectance near 633 nm missed the measured one by 4 percentage points in the median, but by 19 to 28 in copper, TiN and AuAl₂, and in an earlier test by 38 in VN."}, "notes": ["The spectrum is that of independent particles, without local fields or spin–orbit coupling. The free electrons' damping isn't calculated, but taken as 0.1 eV. The transitions between bands are smeared by 0.1 eV, and their lifetimes, which would smooth peaks and dips, are left out.", "A reflectance is a flat surface's at normal incidence, and the colour is that of its mirror reflection in daylight. They and ε are means over polarisations. The film is free-standing and has that mean ε, and the sunlight is AM1.5G. The sphere is far smaller than the wavelength, and a value for a range is a mean over photon energy.", "r²SCAN misplaces the f levels of La, so the transitions from or to them are unreliable.", "The lowest plasmon is taken as the first energy at which ε₁ rises through zero with an ε₂ under 2, or under 5 if that zero is sharp. The strongest peak of energy loss can lie far higher. Over 8 eV ε₁ often grazes zero, so the plasmon can be many eV wide, and another zero could have counted. Its energy hasn't been tested against measurement."], "structure": {"cell": {"a": 4.329, "c": 10.945}, "sites": [["La", "2g", 0, 0.5, 0.2465], ["Cu", "1a", 0, 0, 0], ["Al", "1b", 0.5, 0.5, 0], ["Al", "1c", 0.5, 0.5, 0.5], ["Al", "1d", 0, 0, 0.5], ["Al", "2g", 0, 0.5, 0.6404], ["Al", "2g", 0, 0.5, 0.8747]], "relaxed_in": "r²SCAN", "starting_structure": "a calculated one from the Alexandria database"}, "values": {"unscreened_plasma_energy_of_free_electrons_eV": 2.69, "least_unscreened_plasma_energy_over_polarisations_eV": 2.39, "polarisation_of_plasmon_and_onset": "across c", "lowest_plasmon_eV": 13.56, "interband_onset_eV": null, "reflectance_percent": {"450 nm": 59, "550 nm": 62, "633 nm": 62, "650 nm": 62}, "permittivity_at_633_nm": {"ε1": -4.1, "ε2": 30}, "interband_ε2": {"0.5 eV": 78, "0.75 eV": 55, "1 eV": 42, "1.25 eV": 40, "1.5 eV": 34, "2 eV": 29, "3 eV": 17, "5 eV": 7.5}, "plasmonic_quality_−ε1/ε2_at_633_nm": 0.14, "colour_CIELAB": {"L*": 83, "a*": 1, "b*": 2, "C*": 2}, "sunlight_absorbed_by_an_opaque_piece_percent": 37, "daylight_through_a_10_nm_film_percent": 17, "width_of_hyperbolic_range_eV": 0.0, "absorption_of_a_small_sphere_in_water_um2_per_um3": {"400 to 700 nm": 12, "700 to 1350 nm": 3.9}, "mean_interband_ε2_from_800_to_2500_nm": 47}, "ground_state": {"method": "r²SCAN", "program": "dft", "energy_above_hull_meV_per_atom": 41, "magnetic_order": "none"}, "notes_on_the_results": {"notes": ["The free electrons' plasma energy is 2.69 eV (2.8 across c and 2.4 along c). The plasmon is given for light polarised across c, where the crystal conducts best. That polarisation's ε₁ first rises through zero at 0.99 eV, but with an ε₂ of 42 that is too damped to count as a plasmon. The lowest zero that is sharp, or has little loss, is the plasmon at 13.56 eV.", "For light polarised across c, the ε₂ of the transitions between bands is already over 1 at 0.3 eV, the lowest energy that is looked at, so no onset is given. A clear window, in which it stays under 1 just above the plasmon, is looked for only where the plasmon lies under 5 eV.", "At 633 nm, depending on the polarisation, it reflects 63% across c and 60% along c, a contrast of 3 points.", "The absorption of a small sphere of it in water has no strong, clear peak between 0.5 and 5 eV, but rises to 66 μm² per μm³ by 5 eV. The sphere's plasmon needs ε₁ near −3.5 and a small ε₂.", "From 0.3 eV, the lowest energy that is looked at, to 0.98 eV, ε₁ is negative for one polarisation and positive for another, and that is the widest of several such stretches. But to count as hyperbolic it has to be larger in size than ε₂ in both, and no such range is 0.05 eV wide. Within that stretch it comes nearest at 0.37 eV, where ε is −39 + 125i across c and 22 + 72i along c.", "The remaining notes are on the crystal's structure and ground state.", "The crystal lies 41 meV per atom above another structure of this formula, one from the Materials Project in space group P4mm."]}, "run_times": {"this_property": ["r²SCAN single point with independent-particle optics (10 atoms, 294 k-points, 147-point k-mesh for the optics, 116 bands, k·p interpolation between the k-points): 82 s on 4 vCPUs (Intel Xeon)."]}}